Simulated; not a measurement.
{"film": "amorphous LaAlO₃", "gas": "H₂O", "bond": "La–O", "reaction": "La–O + H₂O → La–OH + H–O", "method": "Plane-wave PAW DFT in VASP 6.6.1, at Γ, in fixed periodic cells with one molecule and no spin. The learned potential PET-MAD, with D3(BJ), proposed paths from each bond's roomiest sides, chose the bonds that DFT repeats, and chose the optimiser's steps. r²SCAN+rVV10 converged every minimum and saddle on its own forces at 400 eV, and relaxed down both sides of each saddle. Vibrations, and the energies that an outcome or a doubt quotes, are also at those settings. The other energies are single points at those structures, at 600 eV and with harder PAW datasets for most non-metals, in r²SCAN+rVV10, r²SCAN, rev-vdW-DF2 and PBE0-D3(BJ), of which the last three may prefer other structures. The top and the products were also tried as a triplet and with opposed spins, in r²SCAN+rVV10.", "cells": "The film is modelled by 6 periodic cells, with no surface, which were chosen from 8 for a low energy and a wide gap. First the learned potential PET-MAD-S 1.6 quenched them from the melt at a median of about 60 K/ps, with springs to keep hot anions from pairing. r²SCAN, in an earlier build of our DFT code, then aged each by keeping whichever of over 100 local disturbances lowered it, and r²SCAN+rVV10 relaxed it to zero stress. This record uses 3 of them, with their atoms relaxed again in VASP.", "atoms_in_a_cell": {"Al": 21, "La": 21, "O": 63}, "check_against_measurements": "These reactions missed our check against the literature, which is thin, and covers only H₂O and H₂ at Si–O, Ge–O, Si–Si and Si–N. With zero-point energies, r²SCAN+rVV10's lowest energies of reaction were 0.5 to 1.6 eV under four measured enthalpies, in silica, a sodium silicate and amorphous silicon, with one sign right. That mean error of 1.1 eV, or 530% of their size, misses both our first mark of 35% and the looser 0.3 eV that replaced it. Looking afterwards, we found each measured value between our lowest and typical ones, so these quickly made cells' most strained bonds are probably weaker than those that such measurements see. Only two of three measured orders were right, as H₂ came out harder to free from silicon than from its nitride. Two barriers met their mark of 25% on average, which says little: H₂'s release from silicon was 36% too high, and SiO₂'s typical barrier for H₂O matched a value that a model only extrapolates from the growth of cracks.", "known_errors": "In 14 such reactions of small molecules, all four functionals put the top too low against CCSD(T), by 0.16 to 0.23 eV on average (12 to 18%). So their agreement doesn't bound the error, and a rate may be 10³ to 10⁴ times too high at 25 °C, though tunnelling would raise the true one. Their energies of reaction were 0.03 to 0.05 eV off (4 to 8%). At 26 bonds in films, none of them a sulphide or selenide, our second DFT code agreed in r²SCAN+rVV10 to about 0.01 eV (1 to 2%). So did a 2×2×2 mesh, but for In₂O₃ and silicon's Si–Si, where it was 0.05 to 0.08 eV higher (3 to 13%). The search can miss the molecule's lowest pose near a bond, which leaves a barrier too low. The rest is by the learned potential. In a cell twice as wide, tops moved by 0.05 eV on average (3%) and products by 0.08 eV (13%), mostly down. The choice of random bonds leaves a typical value unsure by about 0.2 eV (11% of a top, and 27% of an energy of reaction), and a lowest value depends on these cells' few most strained bonds. The search is less sure in a film with a metal. In three of six such cases, twice the effort found a top or products 0.3 to 0.4 eV lower (about half the lowest values' mean size). It moved medians by up to 0.4 eV (45% of their mean size) for H₂O, and by up to 1.9 eV (160%) for HBr in Al₂O₃, so a large molecule's typical values in a dense film mean little.", "definitions": "The molecule H–Y splits across one of the film's bonds M–X, to give M–Y and X–H. Here M is La, X is O, and Y is the molecule's O. At a metal, Y usually ends among several cations, of which M is only one and needn't be the nearest, so a film's different bonds can give much the same products. Energies over the free gas include the strain of making room in a cell of fixed volume, which a surface would spare, and which can outweigh the bonds' own energies in a dense film or for a large molecule. The molecule reacts alone, inside the film. A second molecule, a surface, a charge or a radical can lower the barrier greatly. Other reactions, as where H goes to an atom that isn't bonded to M, weren't searched, and may be easier or end lower. These products too may lie lower once they have moved further apart. The top is the path's highest saddle, and the barrier counts from the lowest minimum found before it, which is usually the intact molecule near the bond or bound to M. Its way through the film to that minimum isn't included, and may be the slower step. The potential also proposed other forms of the molecule and of the products near the path's two ends, and the ways between those and the path weren't followed. The energy of reaction is that of the products' lowest form found. Where the film relaxed lower once the gas was taken away, energies count from that. Rates are for one bond, by harmonic transition-state theory, with no tunnelling or back reaction. Only the molecule, M, X and X's own H vibrate, none more softly than 60 cm⁻¹. A prefactor goes with the barrier as given, and so holds the zero-point term. The rate at 1 bar is the rate once there times the chance that a molecule is there, in equilibrium with an ideal gas, and free energies have each gas at 1 bar. The film needn't last at these temperatures.", "search": "The cells have 413 such bonds. The potential searched 24 at random, and 24 more whose tops or products were their cell's lowest in a quicker look at the rest. At the random ones it found a saddle at 6, other bonds reacting too or instead at 5, the molecule splitting at another bond first at 5, products that didn't last at 4, the molecule falling apart once it was put there at 3 and no path at 1. Those counts aren't DFT's.", "summary_eV": {"the lowest top over the free gas": {"r²SCAN+rVV10": -0.88, "r²SCAN": -0.64, "rev-vdW-DF2": -0.69, "PBE0-D3(BJ)": -0.88, "note": "Of the 5 bonds studied, the molecule falls apart from a start with the bond already open at 1 and falls apart with no barrier once it's put there at 1. The lowest start from which it falls apart lies about 0.8 eV under the free gas, in r²SCAN+rVV10. By the potential, the molecule splits at another bond first at 5 of 24 random bonds, so it may have easier ways to react. M and X stay bonded."}, "the barrier at the bond with the lowest top": {"r²SCAN+rVV10": 0.04, "r²SCAN": 0.04, "rev-vdW-DF2": 0.03, "PBE0-D3(BJ)": 0.04, "note": "Of the 5 bonds studied, the molecule falls apart from a start with the bond already open at 1 and falls apart with no barrier once it's put there at 1. By the potential, the molecule splits at another bond first at 5 of 24 random bonds, so it may have easier ways to react. M and X stay bonded."}, "the lowest energy of reaction": {"r²SCAN+rVV10": -1.8, "r²SCAN": -1.56, "rev-vdW-DF2": -1.5, "PBE0-D3(BJ)": -1.89, "note": "M and X stay bonded."}, "a typical top over the free gas": {"r²SCAN+rVV10": 0.12, "r²SCAN": 0.39, "rev-vdW-DF2": 0.32, "PBE0-D3(BJ)": 0.2, "note": "It's over 2 bonds. The potential found a path of this reaction's own at only 9 of 24 random bonds. Of the 3 typical bonds studied, the molecule falls apart from a start with the bond already open at 1. M and X stay bonded at 2 of them. A doubt at one of them: The path's own end is only 0.15 eV under its top, so the way on to the products' lowest form may pass higher."}, "a typical barrier": {"note": "None is given at a metal, where it would mostly measure dragging a bound molecule from another cation to a crowded bond."}, "a typical energy of reaction": {"r²SCAN+rVV10": -0.38, "r²SCAN": -0.12, "rev-vdW-DF2": -0.21, "PBE0-D3(BJ)": -0.3, "note": "It's over 3 bonds. The potential found a path of this reaction's own at only 9 of 24 random bonds. M and X stay bonded at 2 of them. A doubt at one of them: With the gas taken from the path's start, the film relaxes to a form 0.37 eV over its first, so energies over the bare film may be too high by as much."}}, "methods_agree_on": {"the sign of the lowest energy of reaction": true, "the sign of a typical energy of reaction": true, "the order of the bonds' tops": true, "the order of their energies of reaction": true}, "bonds": [{"cell": 1, "atoms_M_and_X": [39, 48], "chosen_for": "being typical", "outcome": "The path has one saddle. The barrier counts from another minimum of the molecule's, which lies 0.79 eV under the path's start. The molecule rests on another atom than M, and the barrier includes its move from there, where it may split more easily. With the rest of the film held, the reacting atoms have no unstable vibration at the top, so their softest stands in for it, and any rate is rougher. The products' lowest form is 0.49 eV under the path's own end. M and X stay bonded in the products.", "over_the_free_gas_and_the_bare_film_eV": {"before the top": {"r²SCAN+rVV10": -0.62, "r²SCAN": -0.36, "rev-vdW-DF2": -0.41, "PBE0-D3(BJ)": -0.56}, "top": {"r²SCAN+rVV10": 0.31, "r²SCAN": 0.57, "rev-vdW-DF2": 0.55, "PBE0-D3(BJ)": 0.41}, "products": {"r²SCAN+rVV10": -0.34, "r²SCAN": -0.08, "rev-vdW-DF2": -0.12, "PBE0-D3(BJ)": -0.25}}, "barrier_eV": {"r²SCAN+rVV10": 0.93, "r²SCAN": 0.93, "rev-vdW-DF2": 0.96, "PBE0-D3(BJ)": 0.97}, "r²SCAN+rVV10": {"zero-point_energies_to_add_eV": {"before the top": 0.11, "top": 0.05, "products": 0.09}, "bare_film": {"M's_neighbours_Å": "O 2.43, O 2.47, O 2.50, O 2.53, O 2.57, O 2.63, O 2.69, O 2.77", "X's_neighbours_Å": "Al 1.76, La 2.40, La 2.50, La 2.50", "angles_at_X_from_M_degrees": [92, 98, 104], "distances_Å": {"M–X": 2.5}, "Bader_charges": {"M": 2.16, "X": -1.51}, "gap_at_Γ_eV": {"r²SCAN+rVV10": 3.95, "PBE0-D3(BJ)": 5.87}}, "before the top": {"distances_Å": {"M–X": 2.49, "M–Y": 3.67, "Y–H": 1.01, "X–H": 2.89}, "Bader_charges": {"M": 2.15, "X": -1.51, "Y": -1.35, "H": 0.63}, "Y's_neighbours_Å": "H 1.01, H 1.01, La 2.60, La 3.00", "other_bonds_changed": {"made": {"La–O(Y)": 1, "La–O": 1}}, "gap_at_Γ_eV": {"r²SCAN+rVV10": 4.03, "PBE0-D3(BJ)": 5.96}}, "top": {"distances_Å": {"M–X": 2.68, "M–Y": 2.56, "Y–H": 1.28, "X–H": 1.11}, "Bader_charges": {"M": 2.12, "X": -1.49, "Y": -1.34, "H": 0.6}, "other_bonds_changed": {"made": {"La–O(Y)": 1, "La–O": 1}, "parted": {"La–O": 1, "La(M)–O": 1}}, "gap_at_Γ_eV": {"r²SCAN+rVV10": 4.0, "PBE0-D3(BJ)": 5.94}}, "products": {"distances_Å": {"M–X": 2.99, "M–Y": 2.41, "Y–H": 3.75, "X–H": 0.99}, "Bader_charges": {"M": 2.14, "X": -1.46, "Y": -1.37, "H": 0.61}, "Y's_neighbours_Å": "H 0.98, La 2.41, La 2.49, La 2.82", "other_bonds_changed": {"made": {"La–O(Y)": 2, "La–O": 2}, "parted": {"La(M)–O": 1}}, "gap_at_Γ_eV": {"r²SCAN+rVV10": 4.08, "PBE0-D3(BJ)": 6.02}}, "atoms_about_M_at_the_top_Å": "La(M) 0.00 0.00 0.00; O 2.23 -0.31 -0.24; H(H) 0.47 2.30 -0.25; O 0.07 -1.99 -1.35; O 0.69 -0.74 2.27; O -1.88 -0.38 1.67; O(Y) -0.54 2.28 -1.03; O -2.21 -0.45 -1.43; O(X) 1.26 2.31 0.54; H -0.45 1.91 -1.93; O 0.90 0.68 -2.67; La 2.29 1.33 2.62; O -1.26 3.33 1.44; La 2.26 2.61 -1.97; Al 0.41 3.79 1.13; O -2.50 2.29 -2.73; La -2.57 3.82 -0.77; O 0.76 4.95 -0.14; O 1.10 4.16 2.66", "rates": {"25 °C": {"log10_prefactor_per_s": 13.4, "log10_rate_once_there_per_s": -2.2, "log10_rate_at_1_bar_per_s": -2.3, "its_range_over_the_methods": [-5.6, -2.3], "free_energy_of_reaction_eV": 0.2}, "400 °C": {"log10_prefactor_per_s": 13.0, "log10_rate_once_there_per_s": 6.1, "log10_rate_at_1_bar_per_s": 1.7, "its_range_over_the_methods": [-0.2, 1.7], "free_energy_of_reaction_eV": 0.82}, "900 °C": {"log10_prefactor_per_s": 12.9, "log10_rate_once_there_per_s": 8.9, "log10_rate_at_1_bar_per_s": 2.9, "its_range_over_the_methods": [1.8, 2.9], "free_energy_of_reaction_eV": 1.6}}}, "doubts": ["Some of these results are doubtful; see the notes after them."], "notes_on_the_results": {"doubts": ["The path's own end is only 0.15 eV under its top, so the way on to the products' lowest form may pass higher."]}}, {"cell": 1, "atoms_M_and_X": [41, 47], "chosen_for": "being typical", "no_result": "r²SCAN+rVV10 gave no result here. The products didn't come to rest."}, {"cell": 2, "atoms_M_and_X": [29, 87], "chosen_for": "being typical", "outcome": "With the bond already open, the molecule falls apart. It was let go from a structure that the potential had relaxed with the molecule held together, which is no minimum, and which r²SCAN+rVV10 at 400 eV puts about 0.2 eV over the free gas. The products' lowest form is 0.19 eV under the path's own end.", "over_the_free_gas_and_the_bare_film_eV": {"products": {"r²SCAN+rVV10": -0.35, "r²SCAN": -0.08, "rev-vdW-DF2": -0.23, "PBE0-D3(BJ)": -0.23}}, "r²SCAN+rVV10": {"zero-point_energies_to_add_eV": {"products": 0.14}, "bare_film": {"M's_neighbours_Å": "O 2.40, O 2.45, O 2.50, O 2.51, O 2.53, O 2.60, O 2.67", "X's_neighbours_Å": "Al 1.75, La 2.48, La 2.67, La 2.75", "angles_at_X_from_M_degrees": [100, 102, 103], "distances_Å": {"M–X": 2.67}, "Bader_charges": {"M": 2.15, "X": -1.54}, "gap_at_Γ_eV": {"r²SCAN+rVV10": 4.14, "PBE0-D3(BJ)": 6.0}}, "products": {"distances_Å": {"M–X": 4.26, "M–Y": 2.83, "Y–H": 3.4, "X–H": 0.99}, "Bader_charges": {"M": 2.11, "X": -1.46, "Y": -1.47, "H": 0.62}, "Y's_neighbours_Å": "H 1.02, Al 1.79, La 2.38, La 2.83", "other_bonds_changed": {"made": {"Al–O(Y)": 1, "Al–O": 3, "La–O(Y)": 1, "La–O": 5, "La(M)–O": 1}, "parted": {"Al–O": 1, "La–O": 4}}, "gap_at_Γ_eV": {"r²SCAN+rVV10": 4.2, "PBE0-D3(BJ)": 6.09}}, "atoms_about_M_in_the_products_Å": "La(M) 0.00 0.00 0.00; O -0.84 2.09 0.70; O -1.55 -1.83 -0.24; O 1.48 1.29 -1.46; O -1.47 1.04 -1.77; O 0.84 -1.98 -1.39; O 1.05 1.17 2.27; O 2.75 -0.29 0.41; O(Y) 1.09 -1.40 2.21; H 0.31 -1.06 2.76; Al 2.25 -0.04 2.04; O -0.77 -0.46 3.72; O -3.13 -1.24 2.31; O(X) -1.09 -3.14 2.66; Al -1.89 -1.73 3.41; La -2.91 -3.55 0.84; O 3.37 -0.01 3.38; La 1.63 -3.57 3.01; H(H) -0.98 -3.83 3.35; O -2.50 -2.33 4.93; O -1.41 -5.94 1.70; O -0.11 -5.00 4.28; Al -0.91 -6.26 3.38", "rates": {"25 °C": {"free_energy_of_reaction_eV": 0.25}, "400 °C": {"free_energy_of_reaction_eV": 0.93}, "900 °C": {"free_energy_of_reaction_eV": 1.81}}}, "doubts": ["Some of these results are doubtful; see the notes after them."], "notes_on_the_results": {"doubts": ["With the gas taken from the path's start, the film relaxes to a form 0.37 eV over its first, so energies over the bare film may be too high by as much."]}}, {"cell": 2, "atoms_M_and_X": [33, 61], "chosen_for": "a low top", "outcome": "The path has one saddle. With the final settings and zero-point energies next to no barrier is left, so it has no rate. The products' lowest form is 0.16 eV under the path's own end. M and X stay bonded in the products.", "over_the_free_gas_and_the_bare_film_eV": {"before the top": {"r²SCAN+rVV10": -0.92, "r²SCAN": -0.68, "rev-vdW-DF2": -0.72, "PBE0-D3(BJ)": -0.92}, "top": {"r²SCAN+rVV10": -0.88, "r²SCAN": -0.64, "rev-vdW-DF2": -0.69, "PBE0-D3(BJ)": -0.88}, "products": {"r²SCAN+rVV10": -1.39, "r²SCAN": -1.16, "rev-vdW-DF2": -1.11, "PBE0-D3(BJ)": -1.48}}, "barrier_eV": {"r²SCAN+rVV10": 0.04, "r²SCAN": 0.04, "rev-vdW-DF2": 0.03, "PBE0-D3(BJ)": 0.04}, "r²SCAN+rVV10": {"zero-point_energies_to_add_eV": {"before the top": 0.07, "top": 0.0, "products": 0.09}, "top's_imaginary_wavenumber_with_the_rest_of_the_film_held_per_cm": 302, "bare_film": {"M's_neighbours_Å": "O 2.22, O 2.50, O 2.50, O 2.51, O 2.73, O 2.88", "X's_neighbours_Å": "Al 1.79, La 2.50, La 2.53, La 2.58", "angles_at_X_from_M_degrees": [91, 111, 141], "distances_Å": {"M–X": 2.5}, "Bader_charges": {"M": 2.17, "X": -1.52}, "gap_at_Γ_eV": {"r²SCAN+rVV10": 4.14, "PBE0-D3(BJ)": 6.0}}, "before the top": {"distances_Å": {"M–X": 2.99, "M–Y": 2.52, "Y–H": 1.01, "X–H": 1.69}, "Bader_charges": {"M": 2.17, "X": -1.52, "Y": -1.37, "H": 0.65}, "Y's_neighbours_Å": "H 1.01, H 1.06, La 2.52, La 2.79, La 3.04", "other_bonds_changed": {"made": {"La–O(Y)": 1}, "parted": {"La(M)–O": 1}}, "gap_at_Γ_eV": {"r²SCAN+rVV10": 4.33, "PBE0-D3(BJ)": 6.17}}, "top": {"distances_Å": {"M–X": 3.13, "M–Y": 2.51, "Y–H": 1.15, "X–H": 1.32}, "Bader_charges": {"M": 2.16, "X": -1.5, "Y": -1.36, "H": 0.63}, "other_bonds_changed": {"made": {"La–O(Y)": 1}, "parted": {"La(M)–O": 1}}, "gap_at_Γ_eV": {"r²SCAN+rVV10": 4.33, "PBE0-D3(BJ)": 6.18}}, "products": {"distances_Å": {"M–X": 2.53, "M–Y": 2.48, "Y–H": 2.06, "X–H": 0.98}, "Bader_charges": {"M": 2.18, "X": -1.35, "Y": -1.36, "H": 0.61}, "Y's_neighbours_Å": "H 0.99, La 2.48, La 2.61, La 2.64", "other_bonds_changed": {"made": {"Al–O": 1, "La–O": 1, "La–O(Y)": 2}, "parted": {"Al–O(X)": 1, "La(M)–O": 1, "La–O": 1}}, "gap_at_Γ_eV": {"r²SCAN+rVV10": 4.28, "PBE0-D3(BJ)": 6.13}}, "atoms_about_M_at_the_top_Å": "La(M) 0.00 0.00 0.00; O -2.11 -0.53 -0.04; O 0.91 1.56 1.69; O -0.26 -0.01 -2.49; O(Y) 0.11 -2.51 -0.04; O 2.00 1.35 -0.80; H(H) 1.15 -2.29 -0.47; H 0.06 -2.71 0.95; O -1.37 2.21 -1.33; O(X) 2.19 -1.90 -1.17; La 2.29 0.15 -2.91; O 2.55 -2.02 1.83; O 0.10 -3.54 2.42; La 4.44 -1.46 0.00; Al 2.72 -3.51 -1.77; O 1.52 -4.75 -1.74; La 0.42 -5.28 0.41; O 3.97 -3.97 -0.57; O 3.71 -3.06 -3.16", "rates": {"25 °C": {"free_energy_of_reaction_eV": -0.86}, "400 °C": {"free_energy_of_reaction_eV": -0.25}, "900 °C": {"free_energy_of_reaction_eV": 0.52}}}}, {"cell": 2, "atoms_M_and_X": [33, 65], "chosen_for": "a low top and low products", "outcome": "Once put beside the bond, the molecule falls apart with no barrier. It was let go from a structure that the potential had relaxed with the molecule held together, which is no minimum, and which r²SCAN+rVV10 at 400 eV puts about 0.8 eV under the free gas. M and X stay bonded in the products.", "over_the_free_gas_and_the_bare_film_eV": {"products": {"r²SCAN+rVV10": -1.8, "r²SCAN": -1.56, "rev-vdW-DF2": -1.5, "PBE0-D3(BJ)": -1.89}}, "r²SCAN+rVV10": {"zero-point_energies_to_add_eV": {"products": 0.11}, "bare_film": {"M's_neighbours_Å": "O 2.22, O 2.50, O 2.50, O 2.51, O 2.73, O 2.88", "X's_neighbours_Å": "La 2.22, La 2.40, La 2.49", "angles_at_X_from_M_degrees": [118, 127], "distances_Å": {"M–X": 2.22}, "Bader_charges": {"M": 2.17, "X": -1.34}, "gap_at_Γ_eV": {"r²SCAN+rVV10": 4.14, "PBE0-D3(BJ)": 6.0}}, "products": {"distances_Å": {"M–X": 2.44, "M–Y": 2.39, "Y–H": 2.86, "X–H": 0.99}, "Bader_charges": {"M": 2.22, "X": -1.37, "Y": -1.36, "H": 0.62}, "Y's_neighbours_Å": "H 0.99, La 2.39, La 2.59, La 2.62", "other_bonds_changed": {"made": {"La–O(Y)": 2}}, "gap_at_Γ_eV": {"r²SCAN+rVV10": 4.31, "PBE0-D3(BJ)": 6.17}}, "atoms_about_M_in_the_products_Å": "La(M) 0.00 0.00 0.00; O(Y) -0.92 -2.21 0.04; O 1.77 -1.12 -1.24; O(X) -2.44 0.13 0.09; O 1.43 1.86 -0.90; O 0.35 1.93 1.59; H(H) -2.44 -0.02 1.07; O -0.91 0.52 -2.49; O 1.60 -1.32 1.79; H -1.13 -2.32 1.00; O -2.31 -0.17 2.70; O -0.66 -3.01 2.54; La -3.35 -2.28 -0.93; La -3.89 2.02 -0.19; Al -2.48 1.46 3.40; Al -3.48 -1.56 2.73; O -3.52 -2.77 1.45; La -0.26 -4.71 0.31; O -1.97 -4.45 -1.22; O -5.07 -0.42 -1.04", "rates": {"25 °C": {"free_energy_of_reaction_eV": -1.23}, "400 °C": {"free_energy_of_reaction_eV": -0.58}, "900 °C": {"free_energy_of_reaction_eV": 0.24}}}}, {"cell": 2, "atoms_M_and_X": [37, 94], "chosen_for": "a low top", "no_result": "r²SCAN+rVV10 gave no result here. The products didn't come to rest."}, {"cell": 2, "atoms_M_and_X": [41, 98], "chosen_for": "being typical", "outcome": "The path has one saddle. The products' lowest form is 0.08 eV under the path's own end. M and X stay bonded in the products.", "over_the_free_gas_and_the_bare_film_eV": {"before the top": {"r²SCAN+rVV10": -0.26, "r²SCAN": 0.01, "rev-vdW-DF2": -0.08, "PBE0-D3(BJ)": -0.2}, "top": {"r²SCAN+rVV10": -0.06, "r²SCAN": 0.2, "rev-vdW-DF2": 0.1, "PBE0-D3(BJ)": 0.0}, "products": {"r²SCAN+rVV10": -0.46, "r²SCAN": -0.2, "rev-vdW-DF2": -0.27, "PBE0-D3(BJ)": -0.43}}, "barrier_eV": {"r²SCAN+rVV10": 0.2, "r²SCAN": 0.2, "rev-vdW-DF2": 0.17, "PBE0-D3(BJ)": 0.2}, "r²SCAN+rVV10": {"zero-point_energies_to_add_eV": {"before the top": 0.12, "top": 0.02, "products": 0.13}, "top's_imaginary_wavenumber_with_the_rest_of_the_film_held_per_cm": 379, "bare_film": {"M's_neighbours_Å": "O 2.35, O 2.45, O 2.48, O 2.55, O 2.58, O 2.60, O 2.68, O 2.84", "X's_neighbours_Å": "La 2.35, La 2.36, La 2.48, La 2.48", "angles_at_X_from_M_degrees": [94, 98, 147], "distances_Å": {"M–X": 2.48}, "Bader_charges": {"M": 2.15, "X": -1.36}, "gap_at_Γ_eV": {"r²SCAN+rVV10": 4.14, "PBE0-D3(BJ)": 6.0}}, "before the top": {"distances_Å": {"M–X": 2.56, "M–Y": 2.72, "Y–H": 1.01, "X–H": 2.54}, "Bader_charges": {"M": 2.16, "X": -1.36, "Y": -1.34, "H": 0.64}, "Y's_neighbours_Å": "H 0.98, H 1.01, La 2.70, La 2.72, La 2.93", "other_bonds_changed": {"made": {"La–O(Y)": 1}}, "gap_at_Γ_eV": {"r²SCAN+rVV10": 4.01, "PBE0-D3(BJ)": 5.87}}, "top": {"distances_Å": {"M–X": 2.67, "M–Y": 2.67, "Y–H": 1.12, "X–H": 1.35}, "Bader_charges": {"M": 2.16, "X": -1.36, "Y": -1.32, "H": 0.62}, "other_bonds_changed": {"made": {"La–O(Y)": 2}}, "gap_at_Γ_eV": {"r²SCAN+rVV10": 4.06, "PBE0-D3(BJ)": 5.92}}, "products": {"distances_Å": {"M–X": 2.64, "M–Y": 2.53, "Y–H": 3.49, "X–H": 0.98}, "Bader_charges": {"M": 2.15, "X": -1.35, "Y": -1.32, "H": 0.59}, "Y's_neighbours_Å": "H 0.97, La 2.46, La 2.53, La 2.55", "other_bonds_changed": {"made": {"La–O(Y)": 2}}, "gap_at_Γ_eV": {"r²SCAN+rVV10": 4.0, "PBE0-D3(BJ)": 5.85}}, "atoms_about_M_at_the_top_Å": "La(M) 0.00 0.00 0.00; O 1.20 1.92 -0.46; O -0.03 0.81 2.26; O -2.44 -0.30 0.46; H(H) -0.08 0.03 -2.57; O -1.50 2.09 -0.19; O(X) 1.19 -0.37 -2.36; O(Y) -0.96 0.71 -2.39; O -0.04 -2.10 1.76; O -1.28 -2.02 -1.41; O 2.75 -0.83 0.51; H -1.73 0.44 -2.92; La 1.25 2.07 -2.85; La 0.73 -2.71 -2.56; O 3.27 -2.44 -2.11; La -2.46 3.14 -2.43; La 3.51 -0.50 -3.33; O -0.74 -0.49 -4.87; O -0.45 2.40 -4.70; O -2.93 1.03 -4.36; O 1.74 -2.06 -4.75; Al -1.43 1.10 -5.27", "rates": {"25 °C": {"log10_prefactor_per_s": 14.4, "log10_rate_once_there_per_s": 11.1, "log10_rate_at_1_bar_per_s": 5.8, "its_range_over_the_methods": [1.3, 5.8], "free_energy_of_reaction_eV": 0.13}, "400 °C": {"log10_prefactor_per_s": 13.6, "log10_rate_once_there_per_s": 12.1, "log10_rate_at_1_bar_per_s": 5.1, "its_range_over_the_methods": [3.1, 5.1], "free_energy_of_reaction_eV": 0.78}, "900 °C": {"log10_prefactor_per_s": 13.4, "log10_rate_once_there_per_s": 12.5, "log10_rate_at_1_bar_per_s": 5.0, "its_range_over_the_methods": [3.9, 5.0], "free_energy_of_reaction_eV": 1.61}}}}], "run_times": ["r²SCAN+rVV10 relaxation of the film alone, in VASP, 3 runs (105 atoms): 484 to 6,739 s each on 16 vCPUs (AMD EPYC, Intel Xeon).", "a search for the reaction's paths with the learned potential PET-MAD and D3(BJ), 3 runs (108 atoms): 5,548 to 7,846 s each on 8 vCPUs (AMD EPYC).", "r²SCAN+rVV10 search for the saddle and its two sides, in VASP, with the learned potential PET-MAD choosing the steps, 7 runs (108 atoms): 1,657 to 6,445 s each on 16 vCPUs (AMD EPYC, Intel Xeon).", "r²SCAN+rVV10 relaxation of the products, in VASP, with the learned potential PET-MAD choosing the steps, 7 runs (108 atoms): 488 to 1,483 s each on 16 vCPUs (AMD EPYC, Intel Xeon).", "single points in r²SCAN+rVV10, then rev-vdW-DF2, then r²SCAN, then PBE0-D3(BJ), in VASP, 14 runs (3 to 108 atoms): 158 to 11,462 s each on 16 vCPUs (AMD EPYC, Intel Xeon).", "r²SCAN+rVV10 vibrations of the reacting atoms, by finite differences, in VASP, 16 runs (105 to 108 atoms): 1,614 to 4,526 s each on 16 vCPUs (AMD EPYC, Intel Xeon).", "r²SCAN+rVV10 single points with no spin, opposed spins and as a triplet, in VASP, 8 runs (108 atoms): 1,488 to 4,292 s each on 16 vCPUs (AMD EPYC, Intel Xeon).", "r²SCAN+rVV10 relaxation of the film once the gas is taken out, in VASP, with the learned potential PET-MAD choosing the steps, 5 runs (105 atoms): 996 to 7,187 s each on 16 vCPUs (AMD EPYC, Intel Xeon).", "r²SCAN+rVV10 relaxation and vibrations of the free gas, in VASP (3 atoms): 507 s on 16 vCPUs (Intel Xeon)."]}